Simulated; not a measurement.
{"formula": "AgAsSe2", "space_group": "R-3m", "property": "an insulator's quasiparticle gap, as photoemission measures it", "method": {"name": "G₀W₀, starting from the crystal as relaxed in r²SCAN", "program": "dft", "settings": {"start": "PBE"}, "in_general": "One step of many-body perturbation theory corrects a starting functional's band edges for screened exchange and correlation. Excitons, phonons and spin–orbit coupling, which usually lower absorption edges, are left out. Started from r²SCAN it averaged 0.1 eV above 24 simple solids' measured gaps, and started from HSE06 0.3, scattering by 0.2. From r²SCAN, shallow filled d levels left gaps too narrow, by 1.4 eV in CuCl and 0.5 in ZnO, probably partly because our basis is incomplete. The DFT code calculates the quasiparticle levels. Our own scripts extrapolate them in plane waves and k-points, interpolate the corrections onto the crystal's denser bands, and for heavy atoms may estimate spin–orbit coupling from its effect in r²SCAN."}, "structure": {"cell": {"a": 3.892, "c": 19.619}, "sites": [["Ag", "3a", 0, 0, 0], ["As", "3b", 0, 0, 0.5], ["Se", "6c", 0, 0, 0.2454]], "relaxed_in": "r²SCAN", "starting_structure": "a measured one from the Crystallography Open Database"}, "values": {"band_gap_by_G₀W₀_from_PBE_in_eV": null, "least_direct_gap_by_G₀W₀_from_PBE_in_eV": null, "excess_of_the_least_direct_gap_over_the_band_gap_by_G₀W₀_from_PBE_in_eV": null}, "notes_on_the_results": {"notes": ["G₀W₀ from PBE: no result, since PBE leaves this crystal with no gap, or one under 0.1 eV, and so would screen it as a metal. It counts as no value, but on 64 k-points and with nothing extrapolated, the start's gap was 0.50 eV, and G₀W₀'s was 0.65. But the starting bands overlap, or nearly, between those points."]}, "run_times": {"this_calculation": ["G₀W₀@PBE quasiparticle energies with their ground state (4 atoms, 64 k-points, 228 bands, 100 eV screening cutoff): 69 s on 4 vCPUs (Intel Xeon)."]}}